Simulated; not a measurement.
{"formula": "La3MgAlSe7", "space_group": "P6_3", "property": "refractive index and optical absorption", "method": {"name": "r²SCAN+rVV10 by independent particles, moved to HSE06's gap, without excitons, local fields, phonons or spin–orbit coupling", "program": "dft", "known_error": "In our tests on 54 crystals with direct gaps over 1.2 eV, it missed the refractive index measured below the gap by 3% on average, while Abbe numbers were about a quarter too high, and absorption near the edge was often only half the measured."}, "notes": ["r²SCAN+rVV10 misplaces the f levels of La, so the transitions from or to them are unreliable.", "The onsets share the error of HSE06's gap. In our tests on 150 semiconductors to which it gave 1 to 4 eV, HSE06 missed the measured gap by 0.3 eV on average, and was up to about 1 eV too narrow in ionic ones.", "Coordinates of k are in the reciprocal axes of the conventional cell.", "The remaining notes are on the crystal's structure and ground state.", "The gap in r²SCAN+rVV10 is typically 20 to 30% too narrow, by our tests."], "caution": "Some of these results are doubtful; see the notes after them.", "structure": {"cell": {"a": 10.569, "c": 6.402}, "sites": [["La", "6c", 0.1482, 0.3764, 0], ["Mg", "2a", 0, 0, 0.2935], ["Al", "2b", "1/3", "2/3", 0.4159], ["Se", "2b", "1/3", "2/3", 0.7833], ["Se", "6c", 0.0945, 0.5738, 0.2728], ["Se", "6c", 0.0965, 0.2405, 0.5509]], "relaxed_in": "r²SCAN+rVV10", "starting_structure": "a guess, made by putting other elements into another crystal's structure, and relaxing or resizing it with learned potentials"}, "values": {"refractive_index_at_long_wavelengths": 2.6, "electronic_permittivity": 6.78, "refractive_index_at_589_nm": 2.79, "refractive_index_at_589_nm_by_polarisation": {"across c": 2.8, "along c": 2.77}, "birefringence_at_long_wavelengths": 0.03, "birefringence_at_589_nm": 0.031, "abbe_number": 11, "onset_of_direct_absorption_at_1_per_μm_eV": 3.23, "onset_above_band_gap_eV": 0.34, "onset_of_direct_absorption_at_10_per_μm_eV": 3.56, "direct_absorption_at_589_nm_per_μm": 0, "efficiency_of_an_ideal_solar_cell_0.5_μm_thick_by_direct_absorption_percent": 2.2}, "ground_state": {"method": "r²SCAN+rVV10", "program": "dft", "energy_above_hull_meV_per_atom": 0, "magnetic_order": "none"}, "notes_on_the_results": {"notes": ["Every transition is moved up by 0.52 eV, which makes the least direct gap 3.16 eV, as in HSE06. The band gap in HSE06 is 2.89 eV, and without phonons nothing is absorbed between the two.", "The transition across r²SCAN+rVV10's least direct gap, at a point near k = (0.25, 0.25, 0), is weak: its Kane energy 2|p|²/m is 0.07 eV, as a mean over polarisations (0.10 across c and 0.00 along c). The first transition at that point whose mean Kane energy is 1 eV or more lies 0.72 eV higher.", "The polarisations' onsets lie close together: their spread, from where one reaches 1 per μm to where all do, is 0.05 eV.", "Up to 10 eV, the mean ε₂, smoothed by 0.1 eV, has a peak of 11 at 6.0 eV.", "Sunlight (AM1.5G) offers 2.5 mA/cm² above the band gap of 2.89 eV, of which a film 500 nm thick on a mirror, with no reflection at its front, absorbs 1.0 by direct transitions. With only the radiative loss of a perfect absorber with that gap, a film's efficiency would be 2.2%.", "Spin–orbit coupling, which is left out, narrows the least direct gap by 0.12 eV, and may move the onsets by as much."]}, "run_times": {"this_property": ["HSE06 single point with band energies (24 atoms, 36 k-points, bands at 4 k-points): 89 s on 32 vCPUs (AMD EPYC).", "r²SCAN+rVV10 single point with independent-particle optics (24 atoms, 45 k-points, 342 bands, k·p interpolation between the k-points): 2.1 min on 4 vCPUs (AMD EPYC).", "r²SCAN+rVV10 single point with independent-particle optics (24 atoms, 45 k-points, 1 k-point for the optics, 121 empty bands): 42 s on 16 vCPUs (AMD EPYC).", "Together these used 67 vCPU-minutes."]}}